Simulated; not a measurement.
{"formula": "Ti3Pt", "space_group": "Pm-3n", "property": "Bader charges", "method": {"name": "r²SCAN, with Bader's analysis of the density", "program": "our DFT code", "known_error": "In our tests on over 100 crystals, our DFT code's and VASP's mean charges of an element differed by 0.01 e in the median, and by about 0.3 e at most, in perchlorates, where our DFT code's match a calculation with all the electrons."}, "notes": ["A Bader charge is not an oxidation state: in a salt it's usually smaller, and in an alloy it also counts how the atoms share the space.", "Our own script averages the atoms' charges, and gives any maximum of the density on a bond between two like atoms of a non-metal or metalloid to those atoms.", "Electrons between the atoms, as in an electride, count as an atom's unless the density has a maximum there.", "The values leave out spin–orbit coupling."], "caution": "The crystal's structure or ground state is in some doubt; see the notes after the results.", "values": {"mean_charges_e": {"Ti": 0.93, "Pt": -2.8}, "mean_basin_volumes_Å3": {"Ti": 12.0, "Pt": 27.8}}, "structure": {"cell": {"a": 5.034}, "sites": [["Ti", "6c", 0.25, 0, 0.5], ["Pt", "2a", 0, 0, 0]], "relaxed_in": "r²SCAN", "starting_structure": "a measured one from the Crystallography Open Database"}, "ground_state": {"method": "r²SCAN", "program": "our DFT code", "energy_above_hull_meV_per_atom": 0, "magnetic_order": "ferrimagnetic", "kind_of_order_is_decided_in_this_method": false}, "notes_on_the_results": {"notes": ["The remaining notes are on the crystal's structure and ground state.", "The magnetic order is undecided, since the lowest states are too close to rank with confidence. DFT often gives a metal weak moments that the real one lacks, so this one's may not be real."]}, "run_times": {"this_property": ["Our DFT code, r²SCAN single point with Bader charges (8 atoms, 686 k-points, spin-polarised): 54 s on 4 vCPUs (AMD EPYC)."]}}